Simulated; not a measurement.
{"formula": "V2MnIr", "space_group": "F-43m", "property": "relaxed structure and formation energy", "method": {"name": "r²SCAN", "program": "dft", "known_error": "On magnetic metals in our tests, it missed measured formation enthalpies by 0.08 eV per atom and volumes by 2% on average. Its competing phases and elements may have used any of our builds. Put on one zero, their energies agreed within 0.13 meV per atom in nine of ten, but about one magnetic run in fifty ended in another state."}, "notes": ["A learned potential took the relaxation's first steps, and DFT finished it. No distortion of lower symmetry was looked for, except any that an order of spins or orbitals brings, so the crystal may be unstable against one.", "The values with spin–orbit coupling rest on a further run, with no atom moved and the spins started along c. All the others leave it out.", "The hull is built from a list of measured and predicted phases of these elements, in the same method. Most of those were relaxed by a learned potential and then loosely by DFT, which in a few left the potential's cell as it was.", "In our tests the cohesive energies of 22 transition metals missed by 0.4 eV per atom on average, and a compound carries its elements' errors in proportion.", "The states at the Fermi level are averaged over about 0.1 eV.", "A label such as V1 counts that element's sites, in the structure's order.", "The formation energy is relative to bcc V, antiferromagnetic δ-Mn (lower in r²SCAN than its usual form) and fcc Ir.", "Our list of phases has no other structure of this formula, so none was compared.", "r²SCAN can give a metal moments that are too large, or that the real one lacks, and can choose the wrong order.", "r²SCAN's large moments on V made several metals' volumes over 5% too large in our tests."], "values": {"formation_energy_eV_per_atom": -0.499, "energy_above_hull_meV_per_atom": 0, "cohesive_energy_eV_per_atom": 5.42, "band_gap_eV": 0.0, "states_at_fermi_level_per_eV_per_atom": 0.1, "unenhanced_sommerfeld_coefficient_mJ_per_K2_per_mol_of_atoms": 0.22, "density_g_per_cm3": 10.62, "volume_Å3_per_atom": 13.65, "magnetic_order": "ferrimagnetic", "kind_of_order_is_decided_in_this_method": true, "net_moment_μB_per_formula_unit": 1.99, "formation_energy_with_spin_orbit_eV_per_atom": -0.5, "band_gap_with_spin_orbit_eV": 0.0, "states_at_fermi_level_with_spin_orbit_per_eV_per_atom": 0.09, "dimensions_of_bonding": 3, "is_polar": false, "nearest_neighbours_Å": {"Mn–Ir": 2.61, "V–V": 2.61}, "neighbours": {"V1": "4 V at 2.61 Å, 4 Ir at 2.61 Å and 6 Mn at 3.01 Å", "V2": "4 V at 2.61 Å, 4 Mn at 2.61 Å and 6 Ir at 3.01 Å", "Mn": "4 Ir at 2.61 Å and 10 V (4 at 2.61 and 6 at 3.01 Å)", "Ir": "4 Mn at 2.61 Å and 10 V (4 at 2.61 and 6 at 3.01 Å)"}, "lowest_mixture_of_other_formulas": [{"formula": "V3Ir", "space_group": "Pm-3n", "share_of_atoms": 0.667, "formation_energy_eV_per_atom": -0.563, "structure_is_from": "the Materials Project"}, {"formula": "Mn3Ir", "space_group": "Pm-3m", "share_of_atoms": 0.333, "formation_energy_eV_per_atom": -0.363, "structure_is_by_analogy": true}], "energy_above_that_mixture_meV_per_atom": -3}, "structure": {"cell": {"a": 6.022}, "sites": [["V", "4a", 0, 0, 0], ["V", "4c", 0.25, 0.25, 0.25], ["Mn", "4b", 0.5, 0.5, 0.5], ["Ir", "4d", 0.75, 0.75, 0.75]], "relaxed_in": "r²SCAN", "before_relaxation": {"source": "a calculated one from the Open Quantum Materials Database", "space_group": "F-43m", "cell": {"a": 5.975}, "sites": [["V", "4a", 0, 0, 0], ["V", "4c", 0.25, 0.25, 0.25], ["Mn", "4b", 0.5, 0.5, 0.5], ["Ir", "4d", 0.75, 0.75, 0.75]]}}, "notes_on_the_results": {"notes": ["It has no gap, as the valence and conduction bands overlap, by at least 0.41 eV.", "With spin–orbit coupling it has no gap, as the valence and conduction bands, of both spins together, overlap by at least 0.24 eV. Without it there is none, as they overlap by at least 0.41 eV. The two overlaps come from different k-points, so a change in them needn't all be the coupling's."]}, "run_times": {"relaxation_and_ground_state": ["The learned potential PET-OMat, first guess at the structure, which DFT may not use (4 atoms): 11 s on 4 vCPUs (AMD EPYC).", "r²SCAN single point (4 atoms, 6×6×6 k-mesh, spin-polarised): 35 s on 4 vCPUs (Intel Xeon).", "r²SCAN relaxation (4 atoms, 9×9×9 k-mesh, spin-polarised, 6 steps): 15 s on 4 vCPUs (Intel Xeon).", "r²SCAN relaxation, 2 runs (spin-polarised): 10 s (4 atoms, 16×16×16 k-mesh, 4 steps) and 13 s (8 atoms, 392 k-points, 6 steps) on 16 vCPUs (AMD EPYC).", "r²SCAN single point, 11 runs (spin-polarised): from 5 s (4 atoms, 8×8×8 k-mesh, light settings) to 50 s (8 atoms, 256 k-points, light settings) on 4 vCPUs (Intel Xeon), summing to 4.2 min.", "r²SCAN single point with band energies, 4 runs (4 atoms, 16×16×16 k-mesh, spin-polarised): from 18 s (bands at 145 k-points) to 23 s (bands at 6 k-points) on 4 vCPUs, summing to 82 s.", "r²SCAN single point with band energies (4 atoms, 16×16×16 k-mesh, bands at 413 k-points, spin-polarised): 10 s on 16 vCPUs (AMD EPYC).", "r²SCAN single point with density of states (4 atoms, 14×14×14 k-mesh, spin-polarised): 20 s on 4 vCPUs (Intel Xeon).", "r²SCAN+SOC single point with density of states (4 atoms, 14×14×14 k-mesh): 31 s on 16 vCPUs (AMD EPYC).", "r²SCAN+SOC single point with band energies (4 atoms, 14×14×14 k-mesh, bands at 18 k-points): 92 s on 4 vCPUs (Intel Xeon).", "Together these used 51 vCPU-minutes."]}}